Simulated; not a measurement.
{"formula": "AgAlS2", "space_group": "P3m1", "property": "spontaneous polarisation and its reversal", "method": {"name": "r²SCAN, by the Berry phase along a path from a relaxed non-polar structure, at 0 K", "program": "The DFT code, with our own scripts for that structure, the path, the branch and the barrier", "known_error": "In our tests on 22 ferroelectric phases, the polarisation at 0 K was typically 28% from the one measured at finite temperature and usually too high, by half or more in all five with barriers under 5 meV per atom. At worst it was 6.6 times the measured one in SrBi₂Ta₂O₉ and 3.5 times in Sn₂P₂S₆, or 1.9 and 2.3 times other published values, which we took up only after seeing those misses. No measurement tests the barrier or the field."}, "notes": ["The polarisation is the change from the reference, a non-polar structure halfway to the reversed crystal, on the one branch that the Berry phase follows over 6 points of a path from there to the crystal, which are interpolated and not relaxed. It is the charge that this route carries, and one that moves other atoms, or turns whole molecules, can give another size or the opposite sign.", "The reference was relaxed with its symmetry held, and is given with its own axes, origin and order of sites.", "The ideal field comes from the path's steepest slope of the energy against the polarisation, with the whole crystal turning over at once. Real crystals switch at far lower fields, by moving the walls between domains, if they don't break down first.", "The remaining notes are on the crystal's structure and ground state.", "The measured crystal that matches it was made under high pressure, and may be only metastable at normal pressure.", "A real form can lie above another if it is made at high pressure or temperature. DFT can also misrank two forms, as r²SCAN puts rutile above anatase, and hcp Co above bcc.", "r²SCAN puts Cu's and Ag's filled d levels too high, so such a compound's gap is typically 0.6 to 1.1 eV too narrow, and can close."], "caution": "Some of these results are doubtful; see the notes after them.", "values": {"spontaneous_polarisation_μC_per_cm2": 15.5, "switching_barrier_upper_bound_meV_per_atom": 52.9, "polar_well_depth_upper_bound_meV_per_atom": -16.8, "ideal_switching_field_upper_bound_MV_per_cm": 93.4, "its_components_along_the_axes_μC_per_cm2": {"c": 15.5}, "quanta_between_branches_μC_per_cm2": {"c": 150}, "shifts_along_the_polarisation_Å": {"Ag": 0.32, "Al": 0.08, "S1": 0.11, "S2": -0.11}, "reference_band_gap_eV": 2.15, "reference_energy_above_the_crystal_meV_per_atom": -16.8, "reference_structure": {"space_group": "R-3m", "cell": {"a": 3.529, "c": 21.86}, "sites": [["Ag", "3a", 0, 0, 0], ["Al", "3b", 0, 0, 0.5], ["S", "6c", 0, 0, 0.108]]}}, "structure": {"cell": {"a": 3.518, "c": 6.852}, "sites": [["Ag", "1a", 0, 0, 0], ["Al", "1b", "1/3", "2/3", 0.4651], ["S", "1a", 0, 0, 0.6461], ["S", "1c", "2/3", "1/3", 0.2613]], "relaxed_in": "r²SCAN", "starting_structure": "a measured one from the Crystallography Open Database"}, "ground_state": {"method": "r²SCAN", "program": "dft", "energy_above_hull_meV_per_atom": 74, "magnetic_order": "none"}, "notes_on_the_results": {"notes": ["The shifts of the crystal's sites run from the reference to the crystal, and are measured from the mean of the S atoms. The largest shift in any direction is 1.06 Å, of Ag.", "Barrier to reversal: at most 52.9 meV per atom, which is the rise out of the reference, since that lies lower. The crystal needs only 36.2 meV per atom, or less, to fall into it, over a hump at 40% of the way. The points between the two are interpolated and not relaxed, and another route could be easier.", "The path has a gap at every point that was calculated.", "The reference lies below the crystal, so the crystal is at best metastable.", "The remaining notes are on the crystal's structure and ground state.", "The crystal lies 74 meV per atom above another structure of this formula, a measured one (COD 1509153) in space group I-42d."]}, "run_times": {"this_property": ["r²SCAN relaxation, 2 runs (4 atoms, 120 k-points): 14 s (9 steps) and 16 s (13 steps) on 4 vCPUs (AMD EPYC).", "r²SCAN relaxation (4 atoms, 540 k-points, 4 steps): 6 s on 16 vCPUs (AMD EPYC).", "r²SCAN single point with band energies, 6 runs (4 atoms, 144 k-points): from 2 s (bands at 6 k-points) to 4 s (bands at 11 k-points) on 4 vCPUs (AMD EPYC), summing to 18 s.", "r²SCAN single point with Berry-phase polarisation, 6 runs (4 atoms, 500 k-points): 6 to 22 s each on 4 vCPUs (AMD EPYC), summing to 66 s.", "Together these used 9.2 vCPU-minutes."]}}